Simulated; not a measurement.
{"formula": "Sr3Rh3Si2", "space_group": "Pnma", "property": "orbital make-up of the electronic states", "method": {"name": "r²SCAN, with Löwdin's projections of the states", "program": "our DFT code", "known_error": "In our tests on 61 crystals, our DFT code and VASP agreed within 0.05 eV on a centre and 1 point on a share nine times in ten, but another choice of orbitals often changes a share by 10 to 60% of itself, and typically moves a centre by 0.1 eV, or by 0.3 for an early metal's d and 0.7 for a metal's p."}, "notes": ["Our DFT code projects the states on free atoms' orbitals, made orthogonal by Löwdin's method, and our own script averages over energy, so counts and shares are approximate.", "A shell's centre is the mean energy of the middle 80% of its filled states, over all its element's atoms, and its marks are the means around their 10% and 90% points. Its count includes its share of the bonds, so a formally empty shell has one too.", "Energies are from the Fermi level, and states are counted down to −12 eV, or −17 for Si 3p. A shell may have gaps between its marks, so its centre is a mean and needn't be a level. Weight in a distant band can pull a mark far out, and the centre too.", "Densities of states are of both spins, and are converged to about 5%, except beside narrow peaks and in dips. Those at the Fermi level are averaged over about 0.1 eV, so beside a steep edge they take in its tail.", "The rest of the states lies in shells that aren't named, such as most elements' outer s, or in no orbital, as between the atoms. Most metals' empty p shells aren't projected on, so their neighbours' counts and shares take in part of that weight.", "The empty d shell of Sr is projected on for the shares, and not for the counts.", "The d shell of Sr is wide enough to take in part of the neighbours' states, so its weight at the Fermi level can be too high."], "values": {"filled_shells": {"Rh 4d": {"electrons_per_atom": 8.7, "centre_eV": -2.21, "lower_mark_eV": -3.9, "upper_mark_eV": -1.2}, "Si 3p": {"electrons_per_atom": 3.1, "centre_eV": -3.0, "lower_mark_eV": -4.4, "upper_mark_eV": -0.5}}, "states_at_the_fermi_level_per_eV_per_atom": 0.51, "mean_states_per_eV_per_atom_in_ranges_from_the_fermi_level": {"−1.5 to 0 eV": 0.62, "−0.3 to 0 eV": 0.49, "0 to 0.3 eV": 0.45, "0 to 1.5 eV": 0.45}, "shares_at_the_fermi_level_percent": {"Rh 4d": 36, "Si 3p": 27, "Sr 4d": 23, "the rest": 13}, "states_at_the_fermi_level_per_eV_per_atom_of_its_element": {"Sr 4d": 0.31, "Rh 4d": 0.5, "Si 3p": 0.56}}, "structure": {"cell": {"a": 7.997, "b": 14.583, "c": 6.077}, "sites": [["Sr", "4c", 0.1677, 0.25, 0.096], ["Sr", "8d", 0.0197, 0.1096, 0.6351], ["Rh", "4c", 0.3243, 0.25, 0.5184], ["Rh", "8d", 0.1501, 0.0389, 0.1148], ["Si", "8d", 0.1354, 0.5908, 0.8737]], "relaxed_in": "r²SCAN", "starting_structure": "a calculated one from the Alexandria database"}, "ground_state": {"method": "r²SCAN", "program": "our DFT code", "energy_above_hull_meV_per_atom": 47, "magnetic_order": "none"}, "notes_on_the_results": {"notes": ["Within 1.5 eV of the Fermi level the density of states, per eV and atom and averaged over about 0.1 eV, is highest (1.66) at the lower end of that range. Within 1.5 eV of the Fermi level it is lowest (0.34) at +0.85 eV."]}, "run_times": {"this_property": ["Our DFT code, r²SCAN single point with density of states, 2 runs (32 atoms, 90 k-points, 495-point k-mesh for the density of states): 2.7 to 4.7 min each on 16 vCPUs (Intel Xeon).", "Of these, the runs added for the analysis of the shells (methods run: r²SCAN) used 43 vCPU-minutes.", "Of these, the runs added for the analysis of the Fermi level (methods run: r²SCAN) used 75 vCPU-minutes.", "A calculation may also rest on runs that weren't added for it."]}}